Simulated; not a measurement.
{"formula": "LiH2C5O4", "space_group": "P-1", "property": "effective masses", "method": {"name": "r²SCAN without spin–orbit coupling or phonons, as the bare bands' conductivity masses, averaged over each edge's carriers at 300 K", "program": "The DFT code and BoltzTraP2 26.3.1"}, "notes": ["A carrier's mass is the harmonic mean over directions.", "The distance to the next band is the least at one k-point, among the states within 0.1 eV of the edge.", "Coordinates of k are in the reciprocal axes of the conventional cell.", "The remaining notes are on the crystal's structure and ground state.", "The gap in r²SCAN is typically 20 to 30% too narrow, by our tests."], "caution": "Some of these results are doubtful; see the notes after them.", "values": {"electron_mass_mₑ": 7.9, "electron_masses_by_direction_mₑ": {"at 13° from [1−10]": 4.7, "at 20° from [11−1]": 7.2, "at 17° from [111]": 36}, "electron_density_of_states_mass_mₑ": 7.8, "effective_density_of_conduction_states_at_300_K_per_cm3": 5.5e+20, "conduction_bottom_at": "zone-boundary point k = (0.5, 0, 0)", "distance_to_the_next_conduction_band_eV": 0.81, "hole_mass_mₑ": 7.5, "hole_masses_by_direction_mₑ": {"at 14° from the normal to the bc plane": 4.2, "at 13° from [01−1]": 7.6, "at 12° from [011]": 31}, "hole_density_of_states_mass_mₑ": 6.8, "effective_density_of_valence_states_at_300_K_per_cm3": 4.4e+20, "valence_top_at": "zone-boundary point k = (0.5, 0, 0.5)", "distance_to_the_next_valence_band_eV": 0.17}, "structure": {"cell": {"a": 5.067, "b": 7.146, "c": 7.271, "alpha": 83.01, "beta": 75.9, "gamma": 81.79}, "sites": [["Li", "2i", 0.2494, 0.0308, 0.387], ["H", "2i", 0.1775, 0.1654, 0.0439], ["H", "2i", 0.3523, 0.4382, 0.3339], ["C", "2i", 0.0985, 0.3135, 0.0262], ["C", "2i", 0.1472, 0.6208, 0.8538], ["C", "2i", 0.2501, 0.4278, 0.8815], ["C", "2i", 0.2762, 0.7684, 0.7056], ["C", "2i", 0.4934, 0.6768, 0.2317], ["O", "2i", 0.1217, 0.8976, 0.6405], ["O", "2i", 0.2997, 0.5827, 0.3378], ["O", "2i", 0.4643, 0.2412, 0.3427], ["O", "2i", 0.467, 0.8507, 0.2205]], "relaxed_in": "r²SCAN", "starting_structure": "a measured one from the Crystallography Open Database"}, "ground_state": {"method": "r²SCAN", "program": "dft", "energy_above_hull_meV_per_atom": 135, "magnetic_order": "none"}, "notes_on_the_results": {"on_the_method": {"known_error": "We have no test on bands as narrow as its electrons' and holes', whose masses depend strongly on the functional, and whose real carriers often hop as small polarons."}}, "run_times": {"this_property": ["r²SCAN single point with band energies, 4 runs (24 atoms, 40 k-points): from 11 s (bands at 122 k-points) to 19 s (bands at 320 k-points) on 16 vCPUs (AMD EPYC), summing to 55 s.", "BoltzTraP2, band interpolation and Boltzmann transport (24 atoms, 4 bands, 374 irreducible k-points): 5 s on 4 vCPUs (AMD EPYC).", "Together these used 15 vCPU-minutes."]}}